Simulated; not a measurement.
{"step": "cyclo[CH2CHCHCHCHCH]* → C6H6* + H*", "abbreviations": {"C6H6": "benzene, C6H6"}, "face": "Ni(111)", "about": "Part of a network of reactions for the thermal atomic layer deposition of Ni on itself. The slab was cut from the crystal at rev-vdW-DF2's lattice (a = 3.497 Å), and is 6.1 Å thick, with its lowest 50% of atoms held. It's a magnet in rev-vdW-DF2, with up to 0.7 μB on an atom, and the learned potentials that proposed its structures take no spin. In rev-vdW-DF2's tests of this slab with Cl, CO and an adatom, a finer k-mesh than the energies' moved an energy of adsorption by up to 0.01 eV (0.8%), a wider cell (where the site was the same) by 0.007 eV (0.4%), and more held layers by 0.01 eV (0.6%), where the percentages are of those energies' mean size. r²SCAN+rVV10 makes the clean slab a stronger magnet than rev-vdW-DF2 does (0.81 μB an atom against 0.65), and can stand apart on it: counted from CH₄ and H₂, it puts a C atom 0.48 eV higher, against at most 0.13 on the pure metals without spin.", "method": "Plane-wave PAW DFT in our DFT code. rev-vdW-DF2 made the structures and vibrations, from starts that learned potentials proposed, and r²SCAN+rVV10, optB88-vdW and RPBE are single points on those structures. optB88-vdW is close kin to rev-vdW-DF2, so their agreement shows little, and RPBE has no dispersion, so it binds large fragments too weakly. A star marks what is adsorbed. Each fragment is alone in its cell on a clean face, where a film that grows is crowded and rough. Energies are electronic, with no zero-point energy unless they say so. The slab is Ni64, with its lowest 32 atoms held, in a cell of 0.85 nm² by 22.5 Å, with a dipole correction. Its k-mesh is 2×2 shifted for structures and 3×3 shifted for energies, which are extrapolated from a Gaussian smearing of 0.2 eV. Each energy had a search for lower electronic states. rev-vdW-DF2's also tested for a magnet, and the other methods have spin only where it found one. Wavenumbers are with the slab held still, so by the reduced mass the stretch of a bond to one of its atoms is too low, by up to about half where that atom is much the lighter. Reactants and products are each at their lowest found, and apart, from runs that aren't among those timed here. Atoms count as bonded within 1.22 times the sum of their covalent radii plus 0.1 Å, and hollows of different stacking aren't told apart.", "search": "The learned potential PET-MAD began 18 scans and 40 guesses with the bonds half made, and refined the lowest, which it also tried at 24 other places. Another learned potential climbed from 32 copies of the lowest tops. DFT tried 2 of the lowest paths, and a lower one may exist. Moves between sites and conformers are taken to be faster than the step. One calculator jumped between all these structures, which is the likely cause of any warning on its trajectory's energy.", "known_errors": ["Against 15 barriers of small molecules on Ru, Rh, Ir and NiAl, derived from measurements (three are those of functionals that match molecular beams, one of them RPBE), the mean absolute error was 0.41 eV (46% of the mean size) in rev-vdW-DF2, 0.50 (55%) in r²SCAN+rVV10, 0.35 (39%) in optB88-vdW and 0.16 (18%) in RPBE. On average rev-vdW-DF2 put the 7 from the gas 0.56 eV (77%) too low, the 5 splittings on the surface 0.29 eV (31%) too low and the 3 recombinations 0.28 eV (22%) too high. In rev-vdW-DF2, 29 differences between them of over 0.2 eV (0.87 on average) were 58% off, and 86% had the right sign. So rev-vdW-DF2 missed our pass mark (0.2 eV and 25%, with differences under 50% off and 85% right in sign). RPBE met it. Trends between faces are barely tested. No measured case had a halogen, a precursor or a large ligand, or was on Mo or a silicide.", "A random 162 steps were searched again on PET-MAD alone, about three times as hard and from another seed. In rev-vdW-DF2 its top was over 0.1 eV lower (about 14% of a typical barrier) in 24, and that much higher in 11. Only 10 of the lower ones were converged saddles that lead to the products, and those were at most 0.5 eV lower.", "As a test of the program alone, VASP made r²SCAN+rVV10 single points on the same structures for 1099 steps of smaller fragments without spin. Its barriers differed from our DFT code's by a mean 0.004 eV (0.6% of their mean size), and by at most 0.03."], "outcome": "The top is a saddle that was converged on DFT's forces, with a negative curvature along its mode. DFT relaxations from its two sides gave the structures before and after it. Those could stop at 0.05 eV/Å, so either may be a shelf and no true minimum.", "top_above_the_reactants_eV": {"rev-vdW-DF2": 0.34, "r²SCAN+rVV10": 0.44, "optB88-vdW": 0.44, "RPBE": 0.48, "range": "0.14 eV, 33% of their mean size (0.10 eV without RPBE)"}, "reaction_energy_eV": {"rev-vdW-DF2": -0.71, "r²SCAN+rVV10": -0.61, "optB88-vdW": -0.66, "RPBE": -0.56, "range": "0.15 eV, 24% of their mean size (0.10 eV without RPBE)", "signs": "agree"}, "rates": {"about": "By transition-state theory, at kT/h over the highest in free energy of the top and the two sides, with no tunnelling, diffusion or count of equivalent paths. Where two fragments meet, a constant is per site, and is to be multiplied by both coverages. The adsorbate's atoms vibrate harmonically on a rigid slab, with imaginary modes and those under 50 cm⁻¹ raised to that, which understates the entropy of what is loosely bound.", "°C": [200, 300, 400], "forward": {"rev-vdW-DF2_zero_point_change_to_the_top_eV": -0.13, "rev-vdW-DF2_prefactor_over_the_top_at_300_°C_per_s": "6.1e+12", "log10_rate_constant_per_s": {"rev-vdW-DF2": [10.5, 11.0, 11.3], "r²SCAN+rVV10": [9.4, 10.1, 10.5], "optB88-vdW": [9.5, 10.1, 10.6], "RPBE": [9.0, 9.7, 10.3], "range": [1.5, 1.3, 1.0], "range_without_RPBE": [1.1, 0.9, 0.8]}}, "backward": {"rev-vdW-DF2_zero_point_change_to_the_top_eV": -0.02, "rev-vdW-DF2_prefactor_over_the_top_at_300_°C_per_s": "1.0e+13", "log10_rate_constant_per_s": {"rev-vdW-DF2": [2.1, 4.0, 5.4], "r²SCAN+rVV10": [2.0, 3.9, 5.3], "optB88-vdW": [1.6, 3.6, 5.1], "RPBE": [2.2, 4.1, 5.5], "range": [0.6, 0.5, 0.4], "range_without_RPBE": [0.5, 0.4, 0.3]}}}, "in_rev-vdW-DF2": {"apart": {"cyclo[CH2CHCHCHCHCH]*": "C to 1 Ni (×5)", "C6H6*": "C to 1 Ni (×6)", "H*": "H to 3 Ni"}, "along_the_path": {"before": {"eV_against_the_top_on_the_structures_mesh": -0.34, "parting_C7–H8_Å": 1.11, "bonded": "C to 1 Ni (×5)"}, "top": {"eV_against_the_top_on_the_structures_mesh": 0.0, "parting_C7–H8_Å": 1.47, "bonded": "C to 1 Ni (×6); H to 1 Ni"}, "after": {"eV_against_the_top_on_the_structures_mesh": -0.95, "parting_C7–H8_Å": 2.63, "bonded": "C to 1 Ni (×6); H to 3 Ni"}}, "at_the_top": {"bonds_to_the_slab_Å": {"C1–Ni(s)": [2.06], "C3–Ni(s)": [2.05], "C5–Ni(s)": [2.05], "C7–Ni(s)": [2.1], "H8–Ni(s)": [1.53], "C10–Ni(s)": [2.06], "C12–Ni(s)": [2.03]}, "own_bonds_Å": {"C1–C3": 1.45, "C3–C5": 1.44, "C5–C7": 1.48, "C7–C10": 1.48, "C1–C12": 1.45, "C10–C12": 1.44}, "bader_charge_e": -0.34, "bader_charges_e": {"C1": -0.1, "C3": -0.1, "C5": -0.11, "C7": -0.07, "C10": -0.12, "C12": -0.1}, "work_function_eV": {"clean": 5.33, "with_it": 4.0}, "d_band_centre_of_the_bonded_atoms_when_clean_eV": -1.46, "moment_of_the_cell_μB": {"clean": 41.45, "with_it": 39.59}, "largest_move_of_a_slab_atom_Å": 0.15, "wavenumbers_cm-1": "962i 75 103 105 299 302 334 445 488 516 537 559 628 721 804 807 831 858 892 915 919 971 1066 1086 1110 1119 1269 1285 1342 1358 1377 1404 1836 2915 3006 3011 3019 3035 3039", "structure_Å": "C1 0.00 0.00 2.06; H2 0.87 0.47 2.54; C3 -1.25 0.73 2.05; H4 -1.23 1.78 2.36; C5 -2.52 0.07 1.99; H6 -3.40 0.64 2.32; C7 -2.61 -1.41 2.12; H8 -3.77 -1.96 1.41; H9 -3.18 -1.73 3.01; C10 -1.33 -2.14 1.96; H11 -1.34 -3.19 2.29; C12 -0.07 -1.45 2.04; H13 0.81 -2.01 2.37; Ni(s) 0.63 0.40 0.13; Ni(s) -1.86 0.52 0.10; Ni(s) -3.04 -1.71 0.09; Ni(s) -0.52 -1.80 0.09"}}, "run_times": ["a search for a fragment's poses with the learned potential PET-MAD (77 atoms): 1,364 s on 16 vCPUs (Intel Xeon).", "a search for a step's saddles with the learned potential PET-MAD (77 atoms): 1,185 s on 16 vCPUs (AMD EPYC).", "rev-vdW-DF2 search for a saddle and its ends in our DFT code, with the learned potential PET-MAD choosing the steps (77 atoms): 2,323 s on 16 vCPUs (Intel Xeon).", "rev-vdW-DF2 relaxation of a slab in our DFT code (64 atoms): 78 s on 16 vCPUs (AMD EPYC).", "rev-vdW-DF2 single point on a slab in our DFT code, with a search for lower electronic states, 3 runs (64 to 77 atoms): 135 to 168 s each on 16 vCPUs (AMD EPYC, Intel Xeon).", "r²SCAN+rVV10 single point on a slab in our DFT code, with a search for lower electronic states, 2 runs (64 to 77 atoms): 434 to 550 s each on 16 vCPUs (AMD EPYC, Intel Xeon).", "optB88-vdW single point on a slab in our DFT code, with a search for lower electronic states, 2 runs (64 to 77 atoms): 158 to 379 s each on 16 vCPUs (AMD EPYC, Intel Xeon).", "RPBE single point on a slab in our DFT code, with a search for lower electronic states, 2 runs (64 to 77 atoms): 316 to 465 s each on 16 vCPUs (Intel Xeon).", "searches for saddles and their ends with a learned potential, and not DFT (77 atoms): 21 s on one shared H100.", "rev-vdW-DF2 force constants of an adsorbate by finite differences in our DFT code, 3 runs (77 atoms): 441 to 993 s each on 16 vCPUs (AMD EPYC, Intel Xeon)."]}